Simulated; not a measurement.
{"formula": "NaCHN4·H2O", "space_group": "Pmma", "property": "relaxed structure and formation energy", "method": {"name": "r²SCAN+rVV10", "program": "dft", "known_error": "On molecular and organic crystals with hydrogen in our tests, none with a Hubbard U, it put 14 formation energies 0.1 eV per atom below their measured enthalpies, and made volumes 5% too small, on average. Its competing phases and elements may have used any of our builds. Put on one zero, their energies agreed within 0.13 meV per atom in nine of ten, but about one magnetic run in fifty ended in another state."}, "notes": ["The hull is built from a list of measured and predicted phases of these elements, in the same method. Most of those were relaxed by a learned potential and then loosely by DFT, which in a few left the potential's cell as it was.", "The formation energy leaves out zero-point energy, which matters with so much hydrogen.", "An organic compound can lie far above the hull and still keep, since its bonds change only over high barriers.", "A label such as N1 counts that element's sites, in the structure's order.", "The formation energy is relative to bcc Na, graphite, O₂ molecules, N₂ molecules and H₂ molecules.", "Our list of phases has no other structure of this formula, so none was compared.", "The gap in r²SCAN+rVV10 is typically 20 to 30% too narrow, by our tests."], "structure": {"cell": {"a": 6.236, "b": 5.798, "c": 5.548}, "sites": [["Na", "2a", 0, 0, 0], ["C", "2f", 0.25, 0.5, 0.006], ["O", "2e", 0.25, 0, 0.6819], ["N", "4k", 0.25, 0.31, 0.1411], ["N", "4k", 0.25, 0.3877, 0.3692], ["H", "2f", 0.25, 0.5, 0.8111], ["H", "4k", 0.25, 0.1356, 0.5757]], "relaxed_in": "r²SCAN+rVV10", "before_relaxation": {"source": "a measured one from the Crystallography Open Database", "space_group": "Pmma", "cell": {"a": 6.45, "b": 5.868, "c": 5.624}, "sites": [["Na", "2a", 0, 0, 0], ["C", "2f", 0.25, 0.5, 0.0069], ["O", "2e", 0.25, 0, 0.682], ["N", "4k", 0.25, 0.3118, 0.1383], ["N", "4k", 0.25, 0.3884, 0.3643], ["H", "2f", 0.25, 0.5, 0.845], ["H", "4k", 0.25, 0.109, 0.604]]}}, "values": {"formation_energy_eV_per_atom": -0.421, "energy_above_hull_meV_per_atom": 197, "cohesive_energy_eV_per_atom": 4.21, "band_gap_eV": 5.05, "gap_is_direct": true, "least_direct_gap_eV": 5.05, "density_g_per_cm3": 1.82, "volume_Å3_per_atom": 10.03, "magnetic_order": "none", "dimensions_of_bonding": 2, "is_polar": false, "nearest_neighbours_Å": {"O–H": 0.98, "C–H": 1.08, "N–N": 1.3, "C–N": 1.33, "Na–O": 2.35}, "neighbours": {"Na": "2 O at 2.35 Å and 4 N at 2.50 Å [NaO₂N₄ octahedron, angles 80 to 100°]", "C": "1 H at 1.08 Å and 2 N at 1.33 Å (N–C–N 112°)", "O": "2 H at 0.98 Å (106° apart) and 2 Na at 2.35 Å (Na–O–Na 83°)", "N1": "1 C at 1.33 Å, 1 N at 1.34 Å (C–N–N 105°) and 2 Na at 2.50 Å", "N2": "2 N at 1.30 and 1.34 Å (110° apart)", "H1": "1 C at 1.08 Å", "H2": "1 O at 0.98 Å, facing 1 N at 1.86 Å (O–H···N 179°)"}, "shortest_distances_of_other_pairs_Å": {"Na–Na": 3.12}, "lowest_mixture_of_other_formulas": [{"formula": "NH3", "space_group": "P2_13", "share_of_atoms": 0.4, "formation_energy_eV_per_atom": -0.365, "structure_is_from": "the Materials Project"}, {"formula": "NaCON", "space_group": "R-3c", "share_of_atoms": 0.4, "formation_energy_eV_per_atom": -1.156, "structure_is_from": "our own calculations"}, {"formula": "N2", "space_group": "P4_2/mnm", "share_of_atoms": 0.2, "formation_energy_eV_per_atom": -0.047, "structure_is_from": "the Materials Project"}], "energy_above_that_mixture_meV_per_atom": 197}, "measured": ["Measured at an unlisted temperature: a = 6.450 Å, b = 5.868 Å and c = 5.624 Å (Palenik, Acta Crystallographica 16, 596, 1963; COD 2310459). The relaxed volume is 5.8% smaller. In the measured cell, the relaxed fractional coordinates put every atom but H within 0.03 Å of its measured place, and every H within 0.23 Å. A measured place of H is often rough, above all where it was found with X-rays, which hardly see H and put it too near the atom that it is bonded to.", "Measured: volume 10.64 Å³/atom (diffraction)."], "notes_on_the_results": {"notes": ["DFT reaches this structure both by itself and after a learned potential has taken the relaxation's first steps. No distortion of lower symmetry was looked for, except any that an order of spins or orbitals brings, so the crystal may be unstable against one.", "Its volume ends 6% smaller than in the measured structure from which it began. The calculation leaves out thermal and zero-point expansion.", "Through its 2 O and 4 N, Na shares faces with 2 Na. That count leaves out C.", "The strongest bonds, judged by their lengths, form layers, and the shortest contact between those is N–H at 1.86 Å. Between atoms other than H it is O–N at 2.84 Å.", "The relaxed crystal is itself among the listed phases, one from the Materials Project, and the Materials Project or the COD lists a sample in its space group.", "No moments survive from a start with parallel spins.", "The band gap is direct, at the zone-boundary point k = (0, 0.5, 0). The valence bands are as high at Γ, to within 0.01 eV. Here k is in the reciprocal axes of the conventional cell."]}, "run_times": {"relaxation_and_ground_state": ["r²SCAN+rVV10 single point, 2 runs (20 atoms, 48 k-points, spin-polarised): 11 to 13 s each on 4 vCPUs (AMD EPYC).", "r²SCAN+rVV10 relaxation, 4 runs (20 atoms): from 7 s (200 k-points, 2 steps) to 11 s (48 k-points, 10 steps) on 16 vCPUs (AMD EPYC), summing to 36 s.", "r²SCAN+rVV10 single point with band energies (20 atoms, 48 k-points, bands at 84 k-points): 7 s on 16 vCPUs (AMD EPYC).", "r²SCAN+rVV10 single point with band energies, 2 runs (20 atoms, 48 k-points): 8 s (bands at 13 k-points) and 9 s (bands at 16 k-points) on 4 vCPUs (AMD EPYC).", "Together these used 14 vCPU-minutes."]}}